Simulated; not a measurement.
{"material": "amorphous Zr₀.₇Al₀.₃O₁.₃₅N₀.₃₄ on GaN", "family": "amorphous insulators on GaN and silicon carbide", "design": {"channel": "GaN", "host": "Zr", "guest": "Al", "share": 0.3, "nitrogen": 0.2}, "what": "one cell of amorphous Zr₀.₇Al₀.₃O₁.₃₅N₀.₃₄", "formula": "Al12Zr28N14O53", "method": "Quenched from the melt with the learned potential PET-MAD, which also gave the vibrations, and relaxed with its cell in r²SCAN (our DFT code). The gap with vibrations is from one snapshot, so its difference from the gap at rest is noisy. A gap is at Γ. It passes over one filled level for every 20 anions, and up to as many empty ones that are spread over fewer than ten atoms. The optical permittivity is from r²SCAN in VASP.", "check_against_measurements": {"summary": "Barriers for holes were compared with 18 photoemission values from three groups, mostly of simple oxides on GaN. A change of insulator within one group's values was 0.63 eV off, against 1.03 eV for predicting no change, but among the metal oxides alone it was hardly better than predicting no change. Barriers for electrons failed the same check (1.6 eV off, no better than no change), and oxynitrides, the interface's own dipole and the other properties are unchecked.", "properties": {"barrier for holes": {"bar": "missed, with an error in a change of 0.63 eV, where 0.5 was allowed and predicting no change gives 1.03", "least_change_taken_as_resolved": "0.65 eV"}}, "failed": {"barrier for electrons": "an error in a change of 1.63 eV, against a bar of 0.50 and 1.60 for predicting no change"}}, "known_limit": "Against 12 measured cases on GaN and SiC, ten of this method's conduction edges were within about 0.8 eV, as often high as low. MgO's was about 3 eV too low, and that of an oxide of Al and Ti 1.5 eV too high. So a change in the barrier for electrons between insulators was no better than predicting none.", "caveats": ["By our own rule, a cell is partly crystallised if its cations' strongest Bragg peak is over half a perfect crystal's. Glassy ones have 0.15 to 0.4 of it, and some lie between.", "The hybrid's gaps of these glasses can miss those of real films by about 2 eV either way. Silica's is 9.9 eV against a measured 8.9 (Afanas'ev and Stesmans, 2000), and MgO's barriers on GaN are 2.3 eV for holes and 0.1 for electrons, against a measured 1.2 and 2.8 (Supardan and colleagues, 2019)."], "quench_ps": 13.8, "partly_crystallised": false, "density_g_cm3": 4.807, "optical_permittivity_zz": 4.679, "gap_ev": {"r2scan": 3.284, "hse06": 4.143, "dielectric_dependent_pbe0": 4.599, "dielectric_dependent_pbe0_with_vibrations": 4.308}, "cations": {"Al": {"anions_around": 4.583, "median_bond_angstrom": 1.848}, "Zr": {"anions_around": 6.464, "median_bond_angstrom": 2.154}}, "largest_force_left_ev_angstrom": 0.152, "structure_from_learned_potential": {"lattice_angstrom": [[11.093, 0.0, 0.0], [0.0, 11.093, 0.0], [0.0, 0.0, 11.093]], "sites_fractional": [["O", 0.7812, 0.9566, 0.9971], ["Zr", 0.08, 0.1895, 0.8034], ["O", 0.6502, 0.3979, 0.5421], ["O", 0.7756, 0.5476, 0.717], ["Al", 0.7825, 0.8799, 0.8407], ["Al", 0.3674, 0.5271, 0.1825], ["Al", 0.0214, 0.3503, 0.3029], ["Zr", 0.265, 0.3133, 0.0064], ["Zr", 0.5148, 0.5256, 0.4753], ["Zr", 0.6094, 0.315, 0.8907], ["N", 0.7342, 0.6521, 0.1847], ["O", 0.5206, 0.107, 0.1444], ["O", 0.4047, 0.0026, 0.7216], ["O", 0.2923, 0.1481, 0.9289], ["O", 0.4049, 0.4183, 0.5799], ["O", 0.9757, 0.1478, 0.9767], ["O", 0.5558, 0.1298, 0.894], ["Zr", 0.2573, 0.7056, 0.3528], ["O", 0.9275, 0.2162, 0.2813], ["O", 0.6045, 0.5116, 0.8874], ["O", 0.1561, 0.8561, 0.2838], ["O", 0.7468, 0.3177, 0.791], ["O", 0.7675, 0.9951, 0.282], ["Zr", 0.5703, 0.0085, 0.2955], ["O", 0.2113, 0.5537, 0.9699], ["N", 0.5405, 0.2031, 0.6692], ["O", 0.9355, 0.0187, 0.4485], ["O", 0.3848, 0.2327, 0.4073], ["O", 0.806, 0.2136, 0.5097], ["N", 0.6618, 0.3569, 0.0678], ["O", 0.2069, 0.8385, 0.0553], ["O", 0.9048, 0.5013, 0.011], ["Zr", 0.0586, 0.5159, 0.105], ["Zr", 0.5504, 0.2477, 0.4856], ["Zr", 0.3266, 0.7082, 0.9862], ["Zr", 0.8818, 0.0824, 0.6191], ["O", 0.6568, 0.6368, 0.4138], ["N", 0.5294, 0.8357, 0.6409], ["O", 0.1627, 0.1036, 0.3594], ["Zr", 0.683, 0.8048, 0.5281], ["O", 0.3825, 0.9437, 0.3107], ["Zr", 0.2065, 0.7144, 0.6226], ["Zr", 0.8044, 0.3825, 0.6293], ["O", 0.9844, 0.9535, 0.1183], ["N", 0.9476, 0.8518, 0.8633], ["O", 0.01, 0.6031, 0.806], ["O", 0.0425, 0.0319, 0.6848], ["Zr", 0.7305, 0.5322, 0.0357], ["Al", 0.9572, 0.985, 0.9621], ["N", 0.4289, 0.685, 0.8288], ["Zr", 0.2244, 0.2265, 0.4757], ["Zr", 0.5696, 0.9813, 0.0038], ["Al", 0.2496, 0.9879, 0.9894], ["N", 0.8574, 0.7503, 0.4839], ["O", 0.2307, 0.8728, 0.5002], ["Zr", 0.5453, 0.2943, 0.1927], ["Zr", 0.6295, 0.6713, 0.7907], ["O", 0.115, 0.3507, 0.4256], ["Zr", 0.4114, 0.5073, 0.7428], ["O", 0.2315, 0.5483, 0.7126], ["O", 0.7647, 0.7773, 0.704], ["Zr", 0.5665, 0.7099, 0.2386], ["Zr", 0.8021, 0.8595, 0.1645], ["O", 0.2149, 0.5911, 0.2071], ["N", 0.3877, 0.3741, 0.1303], ["O", 0.7716, 0.6956, 0.9291], ["Zr", 0.0134, 0.8513, 0.4426], ["Al", 0.412, 0.8502, 0.7836], ["O", 0.9501, 0.2472, 0.6932], ["O", 0.2115, 0.0645, 0.1314], ["Al", 0.1333, 0.5066, 0.8319], ["O", 0.1253, 0.6579, 0.4501], ["N", 0.9407, 0.7719, 0.27], ["O", 0.2402, 0.8286, 0.7672], ["Zr", 0.0434, 0.1528, 0.1467], ["Al", 0.2403, 0.9964, 0.2753], ["Zr", 0.6004, 0.0246, 0.689], ["Al", 0.9369, 0.6936, 0.9184], ["Al", 0.0695, 0.8164, 0.1501], ["Zr", 0.9049, 0.6523, 0.638], ["O", 0.7777, 0.0272, 0.7635], ["O", 0.5578, 0.8383, 0.3911], ["N", 0.4506, 0.6496, 0.101], ["O", 0.5503, 0.585, 0.6492], ["Al", 0.0802, 0.8947, 0.7643], ["O", 0.0175, 0.6957, 0.0561], ["N", 0.1069, 0.3264, 0.145], ["Zr", 0.8476, 0.6244, 0.3453], ["N", 0.6066, 0.8748, 0.1574], ["N", 0.1358, 0.3497, 0.8714], ["O", 0.6497, 0.179, 0.3349], ["O", 0.4179, 0.5942, 0.3225], ["Al", 0.8193, 0.1264, 0.3697], ["O", 0.5458, 0.3957, 0.3446], ["O", 0.961, 0.4919, 0.264], ["O", 0.8999, 0.5098, 0.5207], ["O", 0.7234, 0.9809, 0.5488], ["Zr", 0.4128, 0.8985, 0.5072], ["O", 0.513, 0.051, 0.4887], ["O", 0.3646, 0.6944, 0.5106], ["Zr", 0.384, 0.1824, 0.7599], ["O", 0.3955, 0.912, 0.9494], ["O", 0.6123, 0.8764, 0.8526], ["O", 0.1208, 0.0018, 0.8921], ["O", 0.2289, 0.2009, 0.6637], ["O", 0.4114, 0.3527, 0.853], ["N", 0.0418, 0.7908, 0.6296]]}, "structure_after_r2scan": {"lattice_angstrom": [[11.009, 0.469, 0.433], [0.469, 10.833, 0.066], [0.433, 0.066, 11.399]], "sites_fractional": [["O", 0.7819, 0.949, 0.9945], ["Zr", 0.0442, 0.1916, 0.7987], ["O", 0.6306, 0.401, 0.5389], ["O", 0.772, 0.5325, 0.7332], ["Al", 0.7791, 0.8775, 0.8432], ["Al", 0.4177, 0.5351, 0.1648], ["Al", 0.0485, 0.3158, 0.2985], ["Zr", 0.2679, 0.3434, 0.0283], ["Zr", 0.4953, 0.5131, 0.4704], ["Zr", 0.5939, 0.3086, 0.8845], ["N", 0.7585, 0.6613, 0.2017], ["O", 0.5384, 0.1122, 0.1616], ["O", 0.3498, 0.0033, 0.8248], ["O", 0.3054, 0.1715, 0.9724], ["O", 0.368, 0.5029, 0.6016], ["O", 0.9251, 0.1578, 0.9548], ["O", 0.5557, 0.1262, 0.8955], ["Zr", 0.2696, 0.7088, 0.3337], ["O", 0.9564, 0.1876, 0.2698], ["O", 0.5748, 0.5039, 0.8724], ["O", 0.1439, 0.8605, 0.268], ["O", 0.6958, 0.2747, 0.7379], ["O", 0.7938, 0.9794, 0.2902], ["Zr", 0.6037, 0.0135, 0.3025], ["O", 0.1641, 0.5123, 0.9914], ["N", 0.4787, 0.1853, 0.6624], ["O", 0.9311, 0.0113, 0.4611], ["O", 0.4465, 0.3316, 0.4284], ["O", 0.8068, 0.2254, 0.4944], ["N", 0.675, 0.3335, 0.0365], ["O", 0.2059, 0.8447, 0.0254], ["O", 0.8928, 0.4892, 0.0379], ["Zr", 0.0226, 0.5276, 0.1279], ["Zr", 0.591, 0.2199, 0.5109], ["Zr", 0.3737, 0.7507, 0.0224], ["Zr", 0.8602, 0.0927, 0.6204], ["O", 0.6421, 0.6262, 0.421], ["N", 0.4847, 0.8908, 0.6347], ["O", 0.255, 0.0571, 0.3993], ["Zr", 0.6358, 0.7668, 0.5506], ["O", 0.3771, 0.868, 0.2875], ["Zr", 0.2198, 0.6729, 0.5945], ["Zr", 0.7912, 0.3875, 0.6257], ["O", 0.9778, 0.953, 0.1057], ["N", 0.9524, 0.8485, 0.8494], ["O", 0.9912, 0.5808, 0.8096], ["O", 0.0225, 0.0295, 0.6932], ["Zr", 0.7067, 0.5199, 0.0723], ["Al", 0.9486, 0.9846, 0.9532], ["N", 0.4196, 0.715, 0.8472], ["Zr", 0.2931, 0.218, 0.4755], ["Zr", 0.5812, 0.9886, 0.0236], ["Al", 0.2653, 0.0094, 0.9853], ["N", 0.8301, 0.7512, 0.4901], ["O", 0.2039, 0.8394, 0.4722], ["Zr", 0.5765, 0.2978, 0.1864], ["Zr", 0.6293, 0.6731, 0.8244], ["O", 0.1567, 0.2995, 0.4007], ["Zr", 0.4146, 0.5368, 0.7665], ["O", 0.2295, 0.5794, 0.7634], ["O", 0.7445, 0.7756, 0.7096], ["Zr", 0.5811, 0.7138, 0.2562], ["Zr", 0.8198, 0.8403, 0.1607], ["O", 0.2779, 0.6402, 0.1575], ["N", 0.4094, 0.3759, 0.1285], ["O", 0.7712, 0.6916, 0.9352], ["Zr", 0.0025, 0.8326, 0.4343], ["Al", 0.3703, 0.8562, 0.7577], ["O", 0.9275, 0.2581, 0.682], ["O", 0.2003, 0.0599, 0.1424], ["Al", 0.1244, 0.4905, 0.8434], ["O", 0.1739, 0.6056, 0.4403], ["N", 0.9691, 0.7293, 0.2761], ["O", 0.2274, 0.8332, 0.7078], ["Zr", 0.0417, 0.158, 0.096], ["Al", 0.2465, 0.979, 0.2668], ["Zr", 0.5772, 0.0281, 0.7224], ["Al", 0.9355, 0.6913, 0.915], ["Al", 0.082, 0.8185, 0.1328], ["Zr", 0.8917, 0.65, 0.6416], ["O", 0.7674, 0.0168, 0.7592], ["O", 0.5661, 0.8554, 0.4051], ["N", 0.5259, 0.6432, 0.0894], ["O", 0.5582, 0.6291, 0.657], ["Al", 0.0651, 0.8719, 0.7233], ["O", 0.9945, 0.7123, 0.0525], ["N", 0.108, 0.3241, 0.139], ["Zr", 0.8461, 0.6114, 0.3611], ["N", 0.6296, 0.8772, 0.1718], ["N", 0.1526, 0.32, 0.8426], ["O", 0.6763, 0.1862, 0.3281], ["O", 0.4299, 0.5849, 0.3111], ["Al", 0.8395, 0.1204, 0.3623], ["O", 0.6316, 0.4611, 0.2346], ["O", 0.9612, 0.46, 0.2918], ["O", 0.8933, 0.5083, 0.5254], ["O", 0.6798, 0.0469, 0.562], ["Zr", 0.3813, 0.9125, 0.4784], ["O", 0.4687, 0.0861, 0.4336], ["O", 0.3876, 0.7105, 0.4906], ["Zr", 0.3303, 0.1984, 0.7828], ["O", 0.411, 0.9292, 0.036], ["O", 0.6094, 0.8762, 0.8693], ["O", 0.1158, 0.0479, 0.9251], ["O", 0.2248, 0.1847, 0.6428], ["O", 0.4004, 0.3642, 0.8517], ["N", 0.037, 0.757, 0.6098]]}, "run_times": ["r²SCAN and HSE06 on the channel's crystal in our DFT code (4 atoms): 11 s on 16 vCPUs (Intel Xeon).", "melt, quench and vibrations of the glass with PET-MAD, 6 runs (107 atoms): 2,417 to 2,640 s each on 4 vCPUs (AMD EPYC).", "r²SCAN relaxation of the glass in our DFT code, 6 runs (107 atoms): 113 to 660 s each on 16 vCPUs (AMD EPYC, Intel Xeon).", "levels of the glass in our DFT code, once with HSE06 and twice with dielectric-dependent PBE0, 6 runs (107 atoms): 195 to 396 s each on 16 vCPUs (AMD EPYC).", "melt and quench of the insulator on the channel with PET-MAD, 10 runs (291 atoms): 698 to 1,657 s each on 16 vCPUs (AMD EPYC, Intel Xeon).", "r²SCAN relaxation of the stack in our DFT code, 10 runs (381 atoms): 311 to 2,048 s each on 16 vCPUs (AMD EPYC, Intel Xeon)."]}